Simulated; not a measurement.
{"formula": "La5Si2Te", "space_group": "I4/mcm", "property": "magnetic moments under pressure", "method": {"name": "r²SCAN, from cells of slightly less and more volume with the shape and atoms relaxed, at 0 K", "program": "dft", "known_error": "In our tests of r²SCAN on three strongly magnetic metals, the net moment's fall with pressure was within 12% of the measured one in two of them, but three times too small in YFe₂, and in 29 crystals whose d ln m/d ln V was 1 or more, another meta-GGA found no magnetic order in half, and typically differed by a factor of two in the rest."}, "notes": ["The values leave out spin–orbit coupling.", "The remaining notes are on the crystal's structure and ground state.", "r²SCAN can give a metal moments that are too large, or that the real one lacks, and can choose the wrong order."], "caution": "Some of these results are doubtful; see the notes after them.", "structure": {"cell": {"a": 8.098, "c": 14.737}, "sites": [["La", "4c", 0, 0, 0], ["La", "16l", 0.1698, 0.6698, 0.1373], ["Si", "8h", 0.3817, 0.8817, 0], ["Te", "4a", 0, 0, 0.25]], "relaxed_in": "r²SCAN", "starting_structure": "a calculated one from the Alexandria database"}, "values": {"log_moment_slope_with_log_volume": 1.05, "hydrostatic_bulk_modulus_GPa": 49.1}, "ground_state": {"method": "r²SCAN", "program": "dft", "energy_above_hull_meV_per_atom": 42, "magnetic_order": "ferromagnetic"}, "notes_on_the_results": {"notes": ["With 2% less and more volume (steps of 0.02 in ln V), and the shape and atoms relaxed, in the same magnetic order, the pressure changes by +1.02 and −0.94 GPa, which is a bulk modulus of 49.1 GPa. Each 1% of volume changes a by 0.24% and c by 0.52%.", "The integral of the spin density's size, which is 0.41 μB per atom, changes by −2.17% when squeezed and by +2.02% when stretched, so d ln m/d ln V is 1.05. The net moment changes by −0.049 and +0.043 μB per formula unit.", "Its elastic constants didn't settle whether the structure is mechanically stable, and these results are for it with its symmetry kept.", "The remaining notes are on the crystal's structure and ground state.", "Started from a learned potential's guess instead, DFT relaxes the crystal into another form, with space group I4/mcm and 30.65 Å³ per atom, which is 8 meV per atom lower, and which the energy above the hull doesn't count."]}, "run_times": {"this_property": ["r²SCAN relaxation in a fixed cell, 7 runs (16 atoms, 200 k-points, spin-polarised): from 82 s to 1.9 min (both of those: 3 steps) on 16 vCPUs (Intel Xeon), summing to 12 min."]}}